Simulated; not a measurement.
{"formula": "Sc2TiO5", "space_group": "Cmcm", "property": "dielectric response", "method": {"name": "r²SCAN perturbation theory, at 0 K", "program": "dft", "known_error": "In our tests against measurements, in r²SCAN, electronic permittivities under 5, in transition metals' compounds, were typically 10% off (4 crystals), and static ones from 20 to 40 were 16% off (20, mostly measured at room temperature)."}, "notes": ["The indices and the reflectance, at normal incidence, hold well below the gap and above the vibrations, and the polarisability is by Clausius and Mossotti's relation. A single permittivity is a mean over directions, and the single index and the reflectance follow from the mean electronic permittivity. The principal indices are listed lowest first, and the birefringence is their spread.", "Tensors have x along a and y in the plane of a and b, and a Born tensor is that of the atom at its site's listed position, with a row for each direction of the field. An element's sites are numbered in the structure's order.", "The listed frequencies are harmonic, at Γ and transverse, with each degenerate set given once. Stability away from Γ wasn't calculated.", "The remaining notes are on the crystal's structure and ground state.", "In a wide-gap oxide of Ti, V, Nb, Ta, Mo or W, the gap in r²SCAN is typically 0 to 15% below the measured edge of absorption, by our tests."], "caution": "Some of these results are doubtful; see the notes after them.", "values": {"static_permittivity": 21.4, "electronic_permittivity": 4.44, "ionic_permittivity": 16.9, "refractive_index": 2.11, "principal_refractive_indices": [2.079, 2.099, 2.144], "birefringence": 0.065, "reflectance_below_the_gap": 0.127, "electronic_polarisability_Å3_per_formula_unit": 12.7, "static_permittivity_tensor": [[26.2, 0, 0], [0, 12.6, 0], [0, 0, 25.2]], "electronic_permittivity_tensor": [[4.41, 0, 0], [0, 4.32, 0], [0, 0, 4.6]], "born_charges_e": [{"site": "Sc", "mean": 3.82, "tensor": [[3.74, 0, 0], [0, 3.98, 0.09], [0, -0.06, 3.74]]}, {"site": "Ti", "mean": 5.31, "tensor": [[5.15, 0, 0], [0, 4.59, 0], [0, 0, 6.21]]}, {"site": "O1", "mean": -2.59, "tensor": [[-4.15, 0, 0], [0, -1.52, 0], [0, 0, -2.1]]}, {"site": "O2", "mean": -2.6, "tensor": [[-0.93, 0, 0], [0, -3.47, -0.91], [0, -1.31, -3.4]]}, {"site": "O3", "mean": -2.58, "tensor": [[-3.3, 0, 0], [0, -2.04, 0.46], [0, 0.24, -2.4]]}], "infrared_active_frequencies_cm-1": [139, 144, 228, 260, 266, 281, 329, 357, 384, 405, 423, 438, 444, 497, 590, 605, 615, 746], "permittivity_that_each_adds": [0.03, 4.08, 0.05, 0.48, 4.16, 0.01, 1.77, 0.75, 0.59, 2.45, 0.19, 0.12, 1.52, 0.03, 0.26, 0.05, 0.18, 0.2], "other_optical_frequencies_cm-1": [102, 138, 151, 158, 202, 213, 219, 223, 247, 266, 267, 326, 330, 372, 394, 410, 417, 438, 451, 456, 517, 528, 555, 599, 625, 766, 780], "highest_polar_longitudinal_frequency_cm-1": 861}, "structure": {"cell": {"a": 3.872, "b": 10.256, "c": 10.063}, "sites": [["Sc", "8f", 0, 0.142, 0.0649], ["Ti", "4c", 0, 0.8222, 0.25], ["O", "4c", 0, 0.2634, 0.25], ["O", "8f", 0, 0.0488, 0.6205], ["O", "8f", 0, 0.2993, 0.5838]], "relaxed_in": "r²SCAN", "starting_structure": "a calculated one from the Open Quantum Materials Database"}, "ground_state": {"method": "r²SCAN", "program": "dft", "energy_above_hull_meV_per_atom": 7, "magnetic_order": "none"}, "notes_on_the_results": {"notes": ["The k-mesh may be coarse for the vibrations. It wasn't refined further, since a small error in their forces would change the static permittivity by under 4%.", "Of the 16.9 that the ions add to the mean permittivity, 4.16 comes from the vibration at 266 cm⁻¹ (kinetic energy 71% O, 19% Sc and 11% Ti), 4.08 from that at 144 cm⁻¹ (72% Ti and 19% Sc) and 2.45 from that at 405 cm⁻¹ (76% O and 24% Sc). The polar vibrations' mean frequency, weighted by what each adds and taken over inverse squares, is 231 cm⁻¹.", "The lowest optical vibration's kinetic energy is 77% Ti and 20% O, and the highest one's 79% O and 19% Ti.", "The structure's symmetry forbids piezoelectricity.", "The remaining notes are on the crystal's structure and ground state.", "The crystal lies 7 meV per atom above another structure of this formula, one from the Materials Project in space group Cmc2_1."]}, "run_times": {"this_property": ["r²SCAN DFPT Γ-point phonons, permittivity and Born charges with their ground state (16 atoms, 48 k-points, further k-points of its own for the field's response): 39 s on 16 vCPUs (AMD EPYC)."]}}